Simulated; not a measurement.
{"formula": "Sc5Sb", "space_group": "Cmmm", "property": "relaxed structure and formation energy", "method": {"name": "r²SCAN", "program": "dft", "known_error": "On alloys and other crystals with few anions or none in our tests, it missed measured formation enthalpies by 0.05 eV per atom and volumes by 1.5% on average. Its competing phases and elements may have used any of our builds. Put on one zero, their energies agreed within 0.13 meV per atom in nine of ten, but about one magnetic run in fifty ended in another state."}, "notes": ["A learned potential took the relaxation's first steps, and DFT finished it. No distortion of lower symmetry was looked for, except any that an order of spins or orbitals brings, so the crystal may be unstable against one.", "The values with spin–orbit coupling rest on a further run, with no atom moved and the spins started along c. All the others leave it out.", "The hull is built from a list of measured and predicted phases of these elements, in the same method. Most of those were relaxed by a learned potential and then loosely by DFT, which in a few left the potential's cell as it was.", "In our tests the cohesive energies of 22 transition metals missed by 0.4 eV per atom on average, and a compound carries its elements' errors in proportion.", "The states at the Fermi level are averaged over about 0.1 eV.", "A label such as Sc1 counts that element's sites, in the structure's order.", "The formation energy is relative to hcp Sc (ferromagnetic in r²SCAN, unlike the real metal; the moments lower that metal by about 40 meV per Sc atom) and rhombohedral Sb.", "Our list of phases has no other structure of this formula, so none was compared.", "r²SCAN can give a metal moments that are too large, or that the real one lacks, and can choose the wrong order."], "caution": "Some of these results are doubtful; see the notes after them.", "values": {"formation_energy_eV_per_atom": -0.356, "energy_above_hull_meV_per_atom": 94, "cohesive_energy_eV_per_atom": 4.14, "band_gap_eV": 0.0, "states_at_fermi_level_per_eV_per_atom": 0.94, "unenhanced_sommerfeld_coefficient_mJ_per_K2_per_mol_of_atoms": 2.21, "density_g_per_cm3": 4.08, "volume_Å3_per_atom": 23.51, "magnetic_order": "ferromagnetic", "kind_of_order_is_decided_in_this_method": false, "net_moment_μB_per_formula_unit": 3.45, "formation_energy_with_spin_orbit_eV_per_atom": -0.355, "band_gap_with_spin_orbit_eV": 0.0, "states_at_fermi_level_with_spin_orbit_per_eV_per_atom": 0.94, "dimensions_of_bonding": 3, "is_polar": false, "nearest_neighbours_Å": {"Sc–Sb": 3.13, "Sc–Sc": 3.13}, "neighbours": {"Sc1": "4 Sb at 3.13 Å and 8 Sc (4 at 3.23 and 4 at 3.27 Å) [cuboctahedron]", "Sc2": "10 Sc (4 at 3.13, 4 at 3.27 and 2 at 3.29 Å) and 2 Sb at 3.26 Å [cuboctahedron]", "Sc3": "10 Sc at 3.13 to 3.33 Å and 2 Sb at 3.24 Å [cuboctahedron]", "Sb": "12 Sc (4 at 3.13, 4 at 3.24 and 4 at 3.26 Å) [cuboctahedron]"}, "lowest_mixture_of_other_formulas": [{"formula": "Sc2Sb", "space_group": "P4/nmm", "share_of_atoms": 0.5, "formation_energy_eV_per_atom": -0.899, "structure_is_from": "the Materials Project"}, {"formula": "Sc", "share_of_atoms": 0.5}], "energy_above_that_mixture_meV_per_atom": 94}, "structure": {"cell": {"a": 4.443, "b": 14.408, "c": 4.407}, "sites": [["Sc", "2a", 0, 0, 0], ["Sc", "4i", 0, 0.3334, 0], ["Sc", "4j", 0, 0.1637, 0.5], ["Sb", "2c", 0.5, 0, 0.5]], "relaxed_in": "r²SCAN", "before_relaxation": {"source": "a calculated one from the Alexandria database", "space_group": "Cmmm", "cell": {"a": 4.479, "b": 13.904, "c": 4.493}, "sites": [["Sc", "2a", 0, 0, 0], ["Sc", "4i", 0, 0.3286, 0], ["Sc", "4j", 0, 0.162, 0.5], ["Sb", "2c", 0.5, 0, 0.5]]}}, "notes_on_the_results": {"notes": ["The magnetic order is undecided, since the lowest states are too close to rank with confidence."]}, "run_times": {"relaxation_and_ground_state": ["The learned potential PET-MAD, first guess at the structure, which DFT may not use (6 atoms): 12 s on 4 vCPUs (AMD EPYC).", "r²SCAN single point, 18 runs: from 9 s (6 atoms, 216 k-points, light settings) to 50 s (12 atoms, 108 k-points, spin-polarised, light settings) on 4 vCPUs (AMD EPYC), summing to 6.7 min.", "r²SCAN single point, 15 runs (spin-polarised): from 7 s (12 atoms, 135 k-points, light settings) to 25 s (12 atoms, 120 k-points, light settings) on 16 vCPUs (AMD EPYC), summing to 3.5 min.", "r²SCAN relaxation, 2 runs (spin-polarised, 5 steps): 15 s (6 atoms, 280 k-points) and 19 s (12 atoms, 140 k-points) on 16 vCPUs (AMD EPYC).", "r²SCAN single point with band energies (6 atoms, 720 k-points, bands at 286 k-points, spin-polarised): 22 s on 16 vCPUs (AMD EPYC).", "r²SCAN single point with density of states (6 atoms, 189 k-points, 1,512-point k-mesh for the density of states, spin-polarised): 11 s on 16 vCPUs (AMD EPYC).", "r²SCAN+SOC single point with density of states (6 atoms, 189 k-points, 1,512-point k-mesh for the density of states): 24 s on 16 vCPUs (AMD EPYC).", "Together these used 1.8 vCPU-hours."]}}